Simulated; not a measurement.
{"formula": "Y3Al5O12", "space_group": "Ia-3d", "property": "the electronic and static permittivities, Born charges and optical vibrations at Γ", "method": {"name": "the dielectric response, starting from the crystal as relaxed in HSEsol", "program": "our DFT code", "run_in": "HSEsol", "as_run": ["Our DFT code calculated the response to a field and the vibrations at Γ by perturbation theory in HSEsol, for the relaxed crystal. The force constants come from a coarser k-mesh than usual, and are corrected by the change that r²SCAN shows between the two."], "by_quantity": ["birefringence: HSEsol, of the electrons alone, at long wavelengths; in size", "refractive index: HSEsol, of the electrons alone, at long wavelengths"], "in_general": "Perturbation theory gives the electronic permittivity and, except in most magnets, the Born charges. Where it can't take the ground state's functional, another stands in. Harmonic vibrations give the ions' part. Against measurements, r²SCAN's electronic permittivity was typically 5% off (HSE06's 2%), at worst 31% high or 66% low, and the top frequency 3%. Across 120 crystals, r²SCAN's static permittivity was typically 4% off below 20, and 21% above. Our DFT code gives the electrons' response and force constants. A repeat uses VASP. Our own scripts take slopes where runs give only forces or Berry phases, impose symmetry and sum rules, find the modes, and apply Gonze and Lee's formulas."}, "notes": ["Our DFT code calculated the response to a field and the vibrations at Γ by perturbation theory in HSEsol, for the relaxed crystal. The force constants come from a coarser k-mesh than usual, and are corrected by the change that r²SCAN shows between the two."], "structure": {"cell": {"a": 11.915}, "sites": [["Y", "24c", 0.125, 0, 0.25], ["Al", "16a", 0, 0, 0], ["Al", "24d", 0.375, 0, 0.25], ["O", "96h", 0.0304, 0.051, 0.649]], "relaxed_in": "HSEsol", "starting_structure": "a measured one from the Crystallography Open Database"}, "values": {"electronic_permittivity": 3.32, "static_permittivity": 10.7, "refractive_index": 1.823, "birefringence": 0, "lowest_optical_vibration_at_Γ_in_cm⁻¹": 123, "highest_vibration_at_Γ_without_the_longitudinal_shift_in_cm⁻¹": 883, "highest_vibration_at_Γ_with_the_longitudinal_shift_in_cm⁻¹": 883}, "notes_on_the_results": {"notes": ["Electronic permittivity ε∞, with the ions held: 3.32. Well below the gap and above the vibrations, the mean gives a refractive index of 1.823.", "Born charges in e, as means over directions: Y +3.65, Al1 +3.02 (principal values +2.85, +2.85 and +3.36), Al2 +2.69 (principal values +2.53, +2.53 and +3.02), O −2.09.", "Static permittivity, with the ions free and the cell held: 10.7. Of the 7.38 that the ions add to the mean, 1.49 comes from the vibration at 165 cm⁻¹ (kinetic energy 62% Y, 20% O and 18% Al), 1.14 from that at 462 cm⁻¹ (69% Al and 27% O) and 0.88 from that at 332 cm⁻¹ (47% Al, 42% O and 11% Y). The polar vibrations' mean frequency, weighted by what each adds and taken over inverse squares, is 274 cm⁻¹.", "Optical vibrations at Γ, without the longitudinal shift, run from 123 to 883 cm⁻¹, and number 237. The lowest one's kinetic energy is 82% Y and 12% O, and the highest one's 59% O and 41% Al. With the field that a long polar wave brings, the polar vibrations reach 874 cm⁻¹ at most, so the highest frequency is still the 883 of one that isn't polar."]}, "run_times": {"this_calculation": ["Our DFT code, HSEsol DFPT Γ-point phonons with their ground state (80 atoms, 2×2×2 k-mesh): 84 min on 32 vCPUs (AMD EPYC).", "Our DFT code, r²SCAN DFPT Γ-point phonons with their ground state, 2 runs (80 atoms): 45 s (2×2×2 k-mesh) and 2.6 min (3×3×3 k-mesh) on 16 vCPUs (AMD EPYC).", "Our DFT code, HSEsol single point (80 atoms, 2×2×2 k-mesh): 2.7 min on 16 vCPUs (AMD EPYC).", "Our DFT code, HSEsol DFPT permittivity and Born charges with their ground state (80 atoms, 2×2×2 k-mesh): 4.3 min on 32 vCPUs (AMD EPYC).", "Together these used 49 vCPU-hours."]}}